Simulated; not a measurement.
{"material": "amorphous Si₈₂Mg₁₈ oxynitride with 66% N", "family": "silicate glasses and oxynitrides", "design": {"base": "Si", "second": "Mg", "second_percent": 18, "third": null, "third_percent": 0, "fourth": null, "fourth_percent": 0, "nitrogen": 66}, "nominal_atomic_percent": {"Mg": 7.6, "N": 38.13, "O": 19.64, "Si": 34.62}, "method": "One cell of this glass, which learned potentials quenched from the melt and DFT then relaxed. One cell's values scatter about the glass's. Springs kept the hot anions from pairing. So fast a quench leaves more disorder than a real glass has, and the composition may really crystallise or unmix. VASP then calculated the cells in r²SCAN+rVV10 at one k-point, without spin. A cell counts as relaxed if no force is over 0.15 eV/Å. A learned potential proposes how the ions follow a strain or a field, and directions in which it slides are pinned. That can leave one cell's modulus a fifth too high. The moduli are Voigt's averages, an upper bound. Neighbours are counted within 1.32 times the cation's usual distance to its three nearest anions, and their means are over the cations. The mean bond length averages each kind of bond's median. The formation energy is from the elements' crystals and molecules, whose runs had their own cutoff and k-meshes, with no correction. The electrons' responses are plain r²SCAN's. The spectrum is of independent electrons on a finer mesh, with the empty bands raised by HSE06's shift. Tauc's line is fitted where α is 30,000 to 200,000 per cm, and no gap is given where it ends well below the cells' lowest transitions. The index is at 633 nm, from ε∞ in a finite field, with that spectrum's dispersion.", "check_against_measurements": {"summary": "Against measurements on dense films and bulk glasses of oxides and oxynitrides, this method's mean error, and its root-mean-square error in a change, were: density 1% low and 5% (45 cases); Young's modulus 18% low and 21% (29 cases); index 1% high and 3% (34 cases); dielectric constant κ 3% low and 37% (76 cases); Tauc gap 13% low and 23% (31 cases, and 1 with no value). Over amorphous materials of all sorts, they were 1% high and 2% for 50 bond lengths, and 1% high and 13% for 53 coordination numbers. No formation energy or thermal conductivity was compared.", "properties": {"density": {"bar": "met", "least_change_taken_as_resolved": "12%"}, "Young's modulus": {"bar": "missed, with an error in a change of 21% (23% among films), against a bar of 11% and 64% for predicting no change", "least_change_taken_as_resolved": "26%"}, "refractive index": {"bar": "missed, with an error in a change of 4.1% among films, against a bar of 3.5% and 19% for predicting no change", "least_change_taken_as_resolved": "7%"}, "dielectric constant κ": {"bar": "missed, with an error in a change of 37% (45% among films), against a bar of 15% and 90% for predicting no change", "least_change_taken_as_resolved": "45%"}, "Tauc gap": {"bar": "missed, with an error in a change of 23%, against a bar of 9% and 39% for predicting no change", "least_change_taken_as_resolved": "26%"}, "mean bond length": {"bar": "missed, with an error in a change of 2.7% among films, against a bar of 2% and 22% for predicting no change", "least_change_taken_as_resolved": "4%"}, "mean coordination number": {"bar": "missed, with an error in a change of 13% (15% among films), against a bar of 10% and 69% for predicting no change", "least_change_taken_as_resolved": "17%"}}}, "atoms_in_the_cell": {"Mg": 7, "N": 38, "O": 20, "Si": 35}, "density_g_per_cm3": 2.925, "youngs_modulus_gpa": 179.65, "mean_coordination": 4.119, "mean_bond_length_angstrom": 1.793, "formation_energy_ev_per_atom": -1.644, "static_dielectric_constant": 8.518, "refractive_index": 1.895, "tauc_gap_ev": 4.585, "bulk_modulus_gpa": 125.048, "shear_modulus_gpa": 71.258, "electronic_dielectric_constant": 3.498, "hse06_gap_between_levels_at_gamma_ev": 3.931, "failures": [], "structure_from_the_learned_potential": {"cubic_cell_side_angstrom": 10.448, "positions_angstrom": {"Mg": [[1.151, 10.098, 6.965], [3.202, 3.944, 10.345], [8.524, 7.393, 3.597], [5.049, 6.074, 8.554], [1.332, 7.207, 2.162], [6.346, 8.104, 6.083], [10.174, 4.124, 4.188]], "N": [[3.539, 2.367, 9.125], [8.48, 5.319, 4.273], [0.829, 10.306, 10.111], [0.495, 3.857, 7.91], [7.269, 1.393, 1.723], [0.93, 2.895, 0.308], [4.619, 9.408, 5.657], [2.714, 0.581, 1.456], [10.345, 0.982, 2.071], [9.546, 4.943, 9.671], [6.128, 3.062, 8.429], [3.314, 8.66, 10.444], [3.216, 6.597, 1.964], [2.338, 8.924, 3.693], [7.195, 8.951, 3.643], [9.239, 3.464, 2.318], [3.557, 6.694, 4.901], [5.119, 3.204, 0.583], [8.35, 4.143, 7.09], [3.18, 10.223, 8.219], [1.425, 3.599, 3.001], [0.321, 5.575, 1.551], [8.914, 9.26, 8.461], [5.461, 0.485, 10.308], [8.05, 6.155, 1.448], [2.189, 4.083, 5.563], [9.697, 6.647, 7.536], [8.631, 1.091, 4.15], [4.439, 1.8, 6.558], [7.774, 9.5, 6.036], [4.303, 4.789, 7.153], [9.656, 7.731, 10.308], [6.674, 8.73, 1.011], [6.24, 3.707, 5.513], [6.631, 3.997, 2.717], [4.614, 9.665, 2.355], [4.148, 4.564, 3.7], [1.112, 8.464, 8.348]], "O": [[3.257, 5.866, 9.763], [6.143, 0.832, 4.702], [7.405, 6.988, 9.238], [8.556, 10.373, 0.193], [0.666, 0.043, 4.773], [3.343, 0.856, 4.298], [0.075, 2.628, 5.407], [9.85, 0.606, 6.742], [8.974, 2.47, 9.197], [5.028, 2.285, 3.157], [4.902, 7.895, 7.781], [1.817, 1.664, 7.052], [6.86, 6.315, 6.238], [7.582, 1.231, 7.537], [0.365, 8.114, 5.669], [1.879, 6.201, 6.961], [10.298, 8.184, 3.145], [2.556, 8.601, 6.407], [5.4, 6.615, 0.184], [5.563, 7.06, 3.071]], "Si": [[0.414, 3.877, 1.697], [0.693, 8.93, 4.279], [3.152, 10.344, 2.979], [8.874, 7.592, 8.723], [4.675, 0.689, 5.271], [3.299, 1.449, 7.809], [1.077, 1.055, 0.938], [5.226, 3.375, 6.929], [6.016, 2.629, 1.843], [3.122, 5.473, 6.205], [5.137, 2.217, 9.698], [8.886, 1.67, 2.457], [7.007, 0.016, 0.667], [9.591, 5.008, 7.929], [5.962, 8.627, 2.595], [4.12, 10.099, 0.717], [8.43, 10.329, 7.27], [0.792, 7.381, 7.138], [2.657, 3.865, 3.953], [3.747, 6.949, 0.41], [3.947, 9.04, 7.263], [5.57, 3.618, 3.96], [7.44, 10.308, 4.595], [3.321, 8.361, 4.985], [1.185, 3.103, 6.58], [4.143, 6.249, 3.301], [7.78, 2.756, 8.071], [10.313, 3.381, 9.495], [2.087, 9.303, 9.372], [9.581, 6.121, 0.502], [9.939, 1.104, 5.167], [8.076, 4.777, 2.63], [9.735, 9.475, 9.987], [6.943, 7.147, 0.41], [7.49, 4.944, 5.74]]}}, "structure_relaxed_by_dft": {"cubic_cell_side_angstrom": 10.441, "positions_angstrom": {"Mg": [[1.149, 10.132, 6.984], [3.171, 3.907, 10.401], [8.499, 7.468, 4.469], [4.895, 6.079, 8.624], [1.22, 7.152, 2.215], [6.264, 8.15, 6.17], [10.224, 4.107, 4.119]], "N": [[3.555, 2.391, 9.115], [8.573, 5.284, 4.251], [0.825, 10.297, 10.106], [0.49, 3.846, 7.865], [7.272, 1.373, 1.722], [0.939, 2.858, 0.274], [4.577, 9.443, 5.672], [2.735, 0.581, 1.433], [10.373, 0.969, 2.091], [9.576, 4.923, 9.636], [6.137, 3.068, 8.432], [3.322, 8.65, 10.417], [3.138, 6.61, 1.981], [2.327, 8.938, 3.685], [7.151, 8.899, 3.691], [9.246, 3.436, 2.289], [3.544, 6.71, 4.887], [5.113, 3.177, 0.621], [8.331, 4.169, 7.079], [3.161, 10.242, 8.213], [1.476, 3.568, 2.932], [0.28, 5.537, 1.541], [8.907, 9.257, 8.457], [5.476, 0.477, 10.281], [7.987, 6.042, 1.309], [2.202, 4.086, 5.528], [9.696, 6.651, 7.521], [8.632, 1.064, 4.139], [4.435, 1.849, 6.541], [7.852, 9.433, 6.003], [4.319, 4.834, 7.134], [9.645, 7.705, 10.282], [6.666, 8.705, 0.997], [6.253, 3.775, 5.517], [6.681, 3.991, 2.736], [4.623, 9.645, 2.348], [4.155, 4.578, 3.683], [1.114, 8.468, 8.344]], "O": [[3.191, 5.841, 9.791], [6.17, 0.826, 4.76], [7.373, 6.988, 9.196], [8.566, 10.349, 0.212], [0.674, 0.035, 4.819], [3.344, 0.874, 4.274], [0.095, 2.622, 5.363], [9.843, 0.635, 6.756], [8.972, 2.447, 9.15], [5.058, 2.302, 3.208], [4.866, 7.882, 7.745], [1.821, 1.675, 7.036], [7.108, 6.481, 5.976], [7.557, 1.219, 7.484], [0.317, 8.077, 5.655], [1.875, 6.191, 6.943], [10.22, 8.148, 3.221], [2.512, 8.591, 6.394], [5.341, 6.618, 0.167], [5.537, 7.02, 3.014]], "Si": [[0.413, 3.845, 1.663], [0.684, 8.931, 4.272], [3.162, 10.342, 2.959], [8.85, 7.585, 8.708], [4.672, 0.729, 5.261], [3.305, 1.477, 7.798], [1.088, 1.053, 0.93], [5.241, 3.415, 6.935], [6.043, 2.627, 1.874], [3.124, 5.483, 6.174], [5.146, 2.222, 9.704], [8.897, 1.655, 2.448], [7.006, 10.437, 0.663], [9.597, 5.01, 7.908], [5.979, 8.583, 2.588], [4.146, 10.078, 0.705], [8.435, 10.316, 7.259], [0.803, 7.383, 7.134], [2.684, 3.833, 3.915], [3.683, 6.948, 0.434], [3.899, 9.051, 7.261], [5.593, 3.671, 3.959], [7.441, 10.278, 4.578], [3.304, 8.374, 4.974], [1.194, 3.111, 6.541], [4.113, 6.254, 3.281], [7.774, 2.751, 8.035], [10.314, 3.36, 9.455], [2.081, 9.3, 9.378], [9.541, 6.087, 0.48], [9.932, 1.105, 5.163], [8.109, 4.814, 2.598], [9.735, 9.448, 9.986], [6.913, 7.106, 0.393], [7.555, 4.952, 5.683]]}}, "run_times": ["melt and quench on the learned potential PET-MAD-S 1.6 (with VASP's single points, to correct its pressure), 5 runs (99 to 100 atoms): 4,943 to 6,001 s each on 4 vCPUs (AMD EPYC).", "r²SCAN+rVV10 relaxation in VASP, 6 runs (99 to 100 atoms): 221 to 415 s each on 16 vCPUs (AMD EPYC, Intel Xeon).", "r²SCAN response to a field in VASP, 4 runs (99 to 100 atoms): 470 to 863 s each on 16 vCPUs (AMD EPYC, Intel Xeon).", "r²SCAN+rVV10 force constants in VASP, 4 runs (99 to 100 atoms): 440 to 625 s each on 16 vCPUs (AMD EPYC, Intel Xeon).", "r²SCAN+rVV10 elastic constants in VASP, 6 runs (99 to 100 atoms): 422 to 994 s each on 16 vCPUs (AMD EPYC, Intel Xeon).", "HSE06 levels in VASP, 4 runs (99 to 100 atoms): 86 to 169 s each on 16 vCPUs (AMD EPYC, Intel Xeon).", "r²SCAN optical spectrum in VASP, 4 runs (99 to 100 atoms): 332 to 573 s each on 16 vCPUs (AMD EPYC, Intel Xeon).", "melt and quench on the learned potential PET-MAD-S 1.6 (100 atoms): 3,911 s on 4 vCPUs (Intel Xeon)."]}